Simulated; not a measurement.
{"formula": "BaSrYBiO6", "space_group": "P222", "property": "band gap", "method": {"name": "HSE06, without phonons or spin–orbit coupling, but for the values that name the coupling", "program": "dft", "known_error": "In our tests on 150 semiconductors to which it gave 1 to 4 eV, HSE06 missed the measured gap by 0.3 eV on average, and was up to about 1 eV too narrow in ionic ones."}, "notes": ["The change that spin–orbit coupling makes to the gap is from HSE06 made self-consistent with it."], "caution": "The crystal's structure or ground state is in some doubt; see the notes after the results.", "values": {"band_gap_eV": 3.72, "gap_type": "direct", "valence_top_at": "Γ", "conduction_bottom_at": "Γ", "least_direct_gap_eV": 3.72, "band_gap_with_spin_orbit_eV": 3.77, "least_direct_gap_with_spin_orbit_eV": 3.77}, "structure": {"cell": {"a": 8.522, "b": 8.535, "c": 8.487}, "sites": [["Ba", "1a", 0, 0, 0], ["Ba", "1b", 0.5, 0, 0], ["Ba", "1c", 0, 0.5, 0], ["Ba", "1g", 0, 0.5, 0.5], ["Sr", "1d", 0, 0, 0.5], ["Sr", "1e", 0.5, 0.5, 0], ["Sr", "1f", 0.5, 0, 0.5], ["Sr", "1h", 0.5, 0.5, 0.5], ["Y", "4u", 0.2517, 0.2498, 0.7479], ["Bi", "4u", 0.2523, 0.2496, 0.253], ["O", "4u", 0.0083, 0.2681, 0.2192], ["O", "4u", 0.2096, 0.214, 0.4929], ["O", "4u", 0.239, 0.0073, 0.2174], ["O", "4u", 0.2727, 0.4923, 0.2886], ["O", "4u", 0.2906, 0.2836, 0.0092], ["O", "4u", 0.493, 0.2285, 0.2957]], "relaxed_in": "r²SCAN", "starting_structure": "a calculated one from the Materials Project"}, "ground_state": {"method": "r²SCAN", "program": "dft", "energy_above_hull_meV_per_atom": 18, "band_gap_eV": 2.67, "band_gap_with_spin_orbit_eV": 2.71, "magnetic_order": "none"}, "notes_on_the_results": {"notes": ["The remaining notes are on the crystal's structure and ground state.", "Learned potentials relaxed some other structures of this formula and put them higher, and DFT didn't calculate them, so one may still be lower."]}, "run_times": {"this_property": ["HSE06 single point with band energies (40 atoms, 3×3×3 k-mesh, bands at 7 k-points): 50 s on 32 vCPUs (AMD EPYC).", "HSE06 single point (40 atoms, 8 k-points): 28 s on 16 vCPUs (AMD EPYC).", "HSE06+SOC single point (40 atoms, 8 k-points): 2.9 min on 32 vCPUs (AMD EPYC).", "Together these used 2.1 vCPU-hours."]}}